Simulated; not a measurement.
{"formula": "CaPd2Si2", "space_group": "P4/nmm", "property": "orbital make-up of the electronic states", "method": {"name": "r²SCAN, with Löwdin's projections of the states", "program": "our DFT code", "known_error": "In our tests on 61 crystals, our DFT code and VASP agreed within 0.05 eV on a centre and 1 point on a share nine times in ten, but another choice of orbitals often changes a share by 10 to 60% of itself, and typically moves a centre by 0.1 eV, or by 0.3 for an early metal's d and 0.7 for a metal's p."}, "notes": ["Our DFT code projects the states on free atoms' orbitals, made orthogonal by Löwdin's method, and our own script averages over energy, so counts and shares are approximate.", "A shell's centre is the mean energy of the middle 80% of its filled states, over all its element's atoms, and its marks are the means around their 10% and 90% points. Its count includes its share of the bonds, so a formally empty shell has one too.", "Energies are from the Fermi level, and states are counted down to −12 eV, or −17 for Si 3p. A shell may have gaps between its marks, so its centre is a mean and needn't be a level. Weight in a distant band can pull a mark far out, and the centre too.", "Densities of states are of both spins, and are converged to about 5%, except beside narrow peaks and in dips. Those at the Fermi level are averaged over about 0.1 eV, so beside a steep edge they take in its tail.", "The rest of the states lies in shells that aren't named, such as most elements' outer s, or in no orbital, as between the atoms. Most metals' empty p shells aren't projected on, so their neighbours' counts and shares take in part of that weight.", "The empty d shell of Ca is projected on for the shares, and not for the counts.", "The d shell of Ca is wide enough to take in part of the neighbours' states, so its weight at the Fermi level can be too high."], "caution": "The crystal's structure or ground state is in some doubt; see the notes after the results.", "values": {"filled_shells": {"Pd 4d": {"electrons_per_atom": 9.3, "centre_eV": -4.14, "lower_mark_eV": -5.8, "upper_mark_eV": -2.3}, "Si 3p": {"electrons_per_atom": 3.1, "centre_eV": -3.41, "lower_mark_eV": -6.4, "upper_mark_eV": -0.5}}, "states_at_the_fermi_level_per_eV_per_atom": 0.42, "mean_states_per_eV_per_atom_in_ranges_from_the_fermi_level": {"−1.5 to 0 eV": 0.44, "−0.3 to 0 eV": 0.47, "0 to 0.3 eV": 0.39, "0 to 1.5 eV": 0.37}, "shares_at_the_fermi_level_percent": {"Si 3p": 45, "Pd 4d": 24, "Ca 3d": 18, "the rest": 13}, "states_at_the_fermi_level_per_eV_per_atom_of_its_element": {"Ca 3d": 0.37, "Pd 4d": 0.25, "Si 3p": 0.47}}, "structure": {"origin_choice": 2, "cell": {"a": 4.164, "c": 10.062}, "sites": [["Ca", "2c", 0.25, 0.25, 0.2535], ["Pd", "2a", 0.75, 0.25, 0], ["Pd", "2c", 0.25, 0.25, 0.6286], ["Si", "2b", 0.75, 0.25, 0.5], ["Si", "2c", 0.25, 0.25, 0.8719]], "relaxed_in": "r²SCAN", "starting_structure": "a calculated one from the Open Quantum Materials Database"}, "ground_state": {"method": "r²SCAN", "program": "our DFT code", "energy_above_hull_meV_per_atom": 50, "magnetic_order": "none"}, "notes_on_the_results": {"notes": ["Within 1.5 eV of the Fermi level the density of states, per eV and atom and averaged over about 0.1 eV, is highest (0.56) at −0.45 eV. Within 1.5 eV of the Fermi level it is lowest (0.25) at the upper end of that range.", "The remaining notes are on the crystal's structure and ground state.", "The crystal lies 50 meV per atom above another structure of this formula, one from the Materials Project in space group I4/mmm."]}, "run_times": {"this_property": ["Our DFT code, r²SCAN single point with density of states, 2 runs (10 atoms, 324 k-points, 1,792-point k-mesh for the density of states): 9 to 11 s each on 16 vCPUs (AMD EPYC).", "Of these, the runs added for the analysis of the shells (methods run: r²SCAN) used 2.9 vCPU-minutes.", "Of these, the runs added for the analysis of the Fermi level (methods run: r²SCAN) used 2.4 vCPU-minutes.", "A calculation may also rest on runs that weren't added for it."]}}